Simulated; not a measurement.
{"formula": "AgTaS3", "space_group": "Cmcm", "property": "surface energy and work function", "of": {"face": "(0 2 1)", "termination": "half a plane of Ag, with S at 0.43 Å beneath it as cut"}, "method": {"name": "r²SCAN on a slab", "program": "dft", "known_error": "In our r²SCAN tests, work functions were 0.2 eV too low on average and up to 0.7 (37 faces of 16 crystals), and five elements' mean surface energies within 21% of measurement; compounds' are untested."}, "notes": ["The surface stress is rough: in our test on one face of a metal, it went from 0.8 to 1.9 N/m with the mesh and the thickness.", "The cut leaves half of one plane on each side, and a face that ends in a whole plane can have very different values.", "The cut breaks 11.2 Ta–S (2.53 Å) and 8.4 Ag–S (2.44 to 3.03 Å) bonds per nm², besides 5.6 S–S (2.79 Å) contacts, for the two new faces together.", "The slab is bare and stoichiometric. A learned potential (PET-OMat) chose its cut and starting positions, from which r²SCAN relaxed it, with its middle held. A reconstruction may have been missed, and no other thickness was tried.", "The values leave out spin–orbit coupling.", "The remaining notes are on the crystal's structure and ground state.", "A real form can lie above another if it is made at high pressure or temperature. DFT can also misrank two forms, as r²SCAN puts rutile above anatase, and hcp Co above bcc.", "r²SCAN puts Cu's and Ag's filled d levels too high, so such a compound's gap is typically 0.6 to 1.1 eV too narrow, and can close."], "caution": "Some of these results are doubtful; see the notes after them.", "values": {"surface_energy_J_per_m2": 0.31, "work_function_eV": null, "tensile_surface_stress_averaged_over_directions_N_per_m": 0.9, "outer_atoms_move_out_from_slab_middle_A": {"Ag": -1.27}}, "structure": {"cell": {"a": 3.387, "b": 14.137, "c": 7.781}, "sites": [["Ag", "4a", 0, 0, 0], ["Ta", "4c", 0, 0.2627, 0.25], ["S", "4c", 0, 0.8962, 0.25], ["S", "8f", 0, 0.3266, 0.5707]], "relaxed_in": "r²SCAN", "starting_structure": "a calculated one from the Materials Project", "slab": {"atoms": 60, "thickness_A": 15.7, "surface_cell": {"a": 6.77, "b": 10.65, "gamma": 80.8}}}, "ground_state": {"method": "r²SCAN", "program": "dft", "energy_above_hull_meV_per_atom": 11, "magnetic_order": "none"}, "notes_on_the_results": {"notes": ["The crystal has next to no gap, but the slab has one of 0.34 eV, and its Fermi level is taken at the middle of that. So its levels are unreliable, and aren't given as values.", "Relaxing forms new Ag–S bonds of 2.54 Å in place of severed ones.", "It moves Ag atoms by up to 2.5 Å, so the values are of a face that has rearranged, and may no longer end as it was cut.", "The atoms of so soft a crystal can stay where the learned potential left them, with forces under the limit, so the outer atoms' moves are unsure.", "The remaining notes are on the crystal's structure and ground state.", "The crystal's relaxation began in space group Cmc2_1 with 10 atoms in the primitive cell, and ended within 0.03 Å of the higher symmetry of space group Cmcm.", "The crystal lies 11 meV per atom above another structure of this formula, one from our own calculations in space group P-1."]}, "run_times": {"this_property": ["The learned potential PET-OMat, first guess at the structure, which DFT may not use (10 atoms): 10 s on 4 vCPUs (AMD EPYC).", "The learned potential PET-OMat, screening and relaxations of candidate slabs, 3 runs (at most 112 atoms): from 78 s (1 face) to 6.9 min (14 faces) on 16 vCPUs (Intel Xeon), summing to 10 min.", "r²SCAN relaxation in a fixed cell, 3 runs (cell with vacuum): from 94 s (40 atoms, 33 k-points, 6 steps) to 3.1 min (60 atoms, 24 k-points, 8 steps) on 16 vCPUs (AMD EPYC), summing to 6.2 min.", "r²SCAN single point, 6 runs: from 42 s (20 atoms, 576 k-points) to 2.6 min (60 atoms, 48 k-points, cell with vacuum) on 16 vCPUs (AMD EPYC), summing to 8.1 min.", "r²SCAN single point with band energies, 3 runs (cell with vacuum): from 1.8 min (40 atoms, 64 k-points, bands at 20 k-points) to 3.4 min (60 atoms, 48 k-points, bands at 17 k-points) on 16 vCPUs (AMD EPYC), summing to 7.2 min.", "Together these used 8.5 vCPU-hours.", "These runs were for 3 cuts of its faces together."]}}